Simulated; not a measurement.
{"formula": "Tl2U2SnTe6", "space_group": "C2/m", "property": "band gap", "method": {"name": "HSE06, without phonons or spin–orbit coupling", "program": "dft", "known_error": "We have no test on such magnets, and in our tests on four magnetic dioxides of actinides HSE06 missed the measured gap by 0.3 eV on average."}, "notes": ["The least direct gap is taken within one spin.", "Spin–orbit coupling, which is left out, may narrow this gap.", "In our tests on 202 insulators with thallium, it took 0.15 eV off the gap in the median, and up to 1.0.", "HSE06's band edges were sought on its k-mesh, at points where the ground state's bands lie at or near their edges, and where its own levels pointed to a narrower gap. So a place that symmetry doesn't fix is usually taken from those bands, and is only rough.", "HSE06 with spin–orbit coupling isn't set up here for magnets.", "Coordinates of k are in the reciprocal axes of the conventional cell.", "The remaining notes are on the crystal's structure and ground state.", "A partly filled 5f shell has several states in r²SCAN, and a calculation can end in one that is up to 0.1 eV per atom above the lowest, with another gap and another ranking of the magnetic orders.", "The ground state's moments on uranium are the spins alone, without the orbital moments that spin–orbit coupling brings. The real moments on uranium, and their order, may be quite different, or they may vanish.", "DFT can miss strong correlation in the 5f bands of uranium, so the real states at the Fermi level may be quite different.", "r²SCAN+rVV10 can give a metal moments that are too large, or that the real one lacks, and can choose the wrong order."], "caution": "The crystal's structure or ground state is in some doubt; see the notes after the results.", "structure": {"cell": {"a": 7.737, "b": 13.322, "c": 8.313, "beta": 107.3}, "sites": [["Tl", "4g", 0, 0.1622, 0], ["U", "4h", 0, 0.332, 0.5], ["Sn", "2c", 0, 0, 0.5], ["Te", "4i", 0.2797, 0, 0.2819], ["Te", "8j", 0.2455, 0.171, 0.7195]], "relaxed_in": "r²SCAN+rVV10", "starting_structure": "a calculated one from the Alexandria database"}, "values": {"band_gap_eV": 1.12, "gap_type": "between opposite spins", "valence_top_at": "near k = (0.26, 0, 0.38)", "conduction_bottom_at": "zone-boundary point k = (0, 1, 0)", "least_direct_gap_eV": 1.16, "least_direct_gap_at": "near k = (0, 0.51, 0)", "band_gap_with_spin_orbit_eV": null}, "ground_state": {"method": "r²SCAN+rVV10", "program": "dft", "energy_above_hull_meV_per_atom": 37, "band_gap_eV": 0.0, "band_gap_with_spin_orbit_eV": 0.0, "magnetic_order": "ferromagnetic", "kind_of_order_is_decided_in_this_method": false}, "notes_on_the_results": {"notes": ["The valence top is in the minority spin, and the conduction bottom in the other.", "The structure was relaxed as a metal's, since r²SCAN+rVV10 leaves it no gap.", "The remaining notes are on the crystal's structure and ground state.", "The magnetic order is undecided, since the states that were compared may fill their orbitals differently.", "The ground state's bands, in r²SCAN+rVV10, touch or overlap only slightly, and that functional can close a real gap.", "Spin–orbit coupling takes the ground state's density of states at the Fermi level from 0.13 to 0.31 per eV per atom."]}, "run_times": {"this_property": ["HSE06 single point with band energies, 2 runs (11 atoms, 36 k-points, bands at 7 k-points, spin-polarised): 27 to 36 min each on 32 vCPUs (Intel Xeon).", "PBEsol+U single point, 2 runs (11 atoms, 8 k-points, spin-polarised): 31 s to 4.5 min each on 4 vCPUs (Intel Xeon).", "PBEsol+U search for the lowest filling of the orbitals (11 atoms, 8 k-points, spin-polarised, light settings): 5.6 min on 4 vCPUs (Intel Xeon).", "Together these used 34 vCPU-hours."]}}